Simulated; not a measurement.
{"formula": "Os2O5", "space_group": "C2/c", "property": "relaxed structure and formation energy", "method": {"name": "r²SCAN", "program": "dft", "known_error": "On oxides and halides in our tests, it missed measured formation enthalpies by 0.07 eV per atom and volumes by 1% on average. Its competing phases and elements may have used any of our builds. Put on one zero, their energies agreed within 0.13 meV per atom in nine of ten, but about one magnetic run in fifty ended in another state."}, "notes": ["A learned potential took the relaxation's first steps, and DFT finished it. No distortion of lower symmetry was looked for, except any that an order of spins or orbitals brings, so the crystal may be unstable against one.", "The values with spin–orbit coupling rest on a further run, with no atom moved and the spins started along c. All the others leave it out.", "The hull is built from a list of measured and predicted phases of these elements, in the same method. Most of those were relaxed by a learned potential and then loosely by DFT, which in a few left the potential's cell as it was.", "In our tests the cohesive energies of 22 transition metals missed by 0.4 eV per atom on average, and a compound carries its elements' errors in proportion.", "A label such as O1 counts that element's sites, in the structure's order.", "The formation energy is relative to hcp Os and O₂ molecules.", "Our list of phases has no other structure of this formula, so none was compared.", "The magnetic orders were compared without spin–orbit coupling, which is strong on Os, and can change which is lowest.", "r²SCAN can choose the wrong magnetic order, or give one to a crystal that really has none."], "caution": "Some of these results are doubtful; see the notes after them.", "structure": {"cell": {"a": 12.352, "b": 4.736, "c": 5.319, "beta": 102.06}, "sites": [["Os", "8f", 0.141, 0.2443, 0.283], ["O", "4e", 0, 0.4087, 0.25], ["O", "8f", 0.104, 0.0633, 0.9679], ["O", "8f", 0.2015, 0.4193, 0.631]], "relaxed_in": "r²SCAN", "before_relaxation": {"source": "a calculated one from the Open Quantum Materials Database", "space_group": "C2/c", "cell": {"a": 12.351, "b": 4.721, "c": 5.333, "beta": 101.81}, "sites": [["Os", "8f", 0.1406, 0.2453, 0.2812], ["O", "4e", 0, 0.4193, 0.25], ["O", "8f", 0.1011, 0.0625, 0.9663], ["O", "8f", 0.2021, 0.4194, 0.6292]]}}, "values": {"formation_energy_eV_per_atom": -1.088, "energy_above_hull_meV_per_atom": 0, "cohesive_energy_eV_per_atom": 5.44, "band_gap_eV": 0.05, "gap_is_direct": false, "least_direct_gap_eV": 0.12, "density_g_per_cm3": 10.05, "volume_Å3_per_atom": 10.87, "magnetic_order": "antiferromagnetic", "kind_of_order_is_decided_in_this_method": true, "net_moment_μB_per_formula_unit": 0.0, "formation_energy_with_spin_orbit_eV_per_atom": -1.095, "band_gap_with_spin_orbit_eV": 0.0, "dimensions_of_bonding": 3, "is_polar": false, "nearest_neighbours_Å": {"Os–O": 1.85}, "neighbours": {"Os": "6 O at 1.85 to 2.05 Å [OsO₆ octahedron, uneven bonds, angles 78 to 94°]", "O1": "2 Os at 1.88 Å (131° apart)", "O2": "2 Os at 1.85 and 1.87 Å (143° apart)", "O3": "3 Os (1 at 2.00, 1 at 2.02 and 1 at 2.05 Å)"}, "shortest_distances_of_other_pairs_Å": {"Os–Os": 3.16}, "lowest_mixture_of_other_formulas": [{"formula": "OsO3", "space_group": "Pm-3m", "share_of_atoms": 0.571, "formation_energy_eV_per_atom": -1.053, "structure_is_by_analogy": true}, {"formula": "OsO2", "space_group": "P4_2/mnm", "share_of_atoms": 0.429, "formation_energy_eV_per_atom": -1.048, "structure_is_from": "the Materials Project"}], "energy_above_that_mixture_meV_per_atom": -37}, "notes_on_the_results": {"notes": ["Through its 6 O, Os shares an edge with 1 Os, and corners with 7 Os (Os–O–Os 127 to 143°).", "The relaxed crystal is itself among the listed phases, one from OQMD.", "The band gap is indirect, from the zone-boundary point k = (0, 0, 0.5) to a point near k = (0.14, 0.17, 0.23). The least direct gap lies at a point near k = (0.24, 0.19, 0.28). Here k is in the reciprocal axes of the conventional cell.", "With spin–orbit coupling it has no gap, as the valence and conduction bands overlap by at least 0.17 eV.", "Without a U, the gap in r²SCAN of a compound with moments on an open d shell can be several times too narrow."]}, "run_times": {"relaxation_and_ground_state": ["The learned potential PET-MAD, first guess at the structure, which DFT may not use (14 atoms): 8 s on 4 vCPUs (Intel Xeon).", "r²SCAN single point, 6 runs (14 atoms): from 8 s (120 k-points, light settings) to 34 s (120 k-points, spin-polarised, light settings) on 4 vCPUs (Intel Xeon), summing to 1.9 min.", "r²SCAN single point, 9 runs: from 6 s (14 atoms, 120 k-points, spin-polarised, light settings) to 25 s (14 atoms, 288 k-points, spin-polarised) on 16 vCPUs (Intel Xeon), summing to 2.4 min.", "r²SCAN relaxation, 4 runs: from 11 s (14 atoms, 270 k-points, 7 steps) to 48 s (28 atoms, 140 k-points, spin-polarised, 6 steps) on 16 vCPUs (Intel Xeon), summing to 1.9 min.", "r²SCAN single point with band energies, 5 runs (14 atoms, spin-polarised): from 9 s (100 k-points, bands at 19 k-points) to 23 s (288 k-points, bands at 420 k-points) on 16 vCPUs, summing to 81 s.", "r²SCAN+SOC single point with band energies (14 atoms, 100 k-points, bands at 19 k-points): 23 s on 16 vCPUs (Intel Xeon).", "Together these used 1.7 vCPU-hours."]}}